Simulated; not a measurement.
{"formula": "AlSe", "space_group": "P6_3mc", "property": "lattice thermal conductivity", "of": {"temperature_K": 300}, "method": {"name": "the phonons' Boltzmann equation with three-phonon, four-phonon and isotope scattering, and wave-like tunnelling between branches, on forces from r²SCAN+rVV10", "program": "The DFT code, phono3py 4.13 and FourPhonon 1.3, with our own scripts for the force constants", "known_error": "In our test of r²SCAN+rVV10 near 300 K on 14 crystals of layers or chains, and none of molecules, it was typically a factor of 1.4 from the measured value, and mostly too high."}, "notes": ["The conductivity is a mean over directions, for the perfect lattice as it is at 0 K, whether or not that survives to this temperature.", "The force constants were fitted to the forces in 84 randomly displaced supercells, with Born charges found by perturbation theory with r²SCAN.", "Across weak bonds the value is the least sure: in three layered crystals, other random supercells moved it by 11 to 24%, and the ratio of the best direction to the worst by up to 37%.", "The strongest bonds set the cubic forces' share, which says little of a loosely held atom.", "The carriers' medians are weighted by the heat that each mode carries, and that of the free path needn't be the product of the other two. These medians follow whichever modes still carry the heat, so more scattering can raise them.", "The carriers' speed along a direction is only its part that way, and the figures that name no direction are of the mean.", "Branches are counted from the lowest at each wavevector.", "The phonons' mesh has 507 wavevectors, and a listed mode's share of the heat is that of all its equivalent wavevectors together. The modes nearest Γ also stand for the longer waves that the mesh misses, so their shares, and those of the lowest frequencies, depend on the mesh.", "The grains' walls are taken to scatter every phonon. The values by axis within one grain include tunnelling.", "An element's sites are numbered in the order in which the structure lists them.", "Wavevectors q are in the reciprocal axes of the conventional cell.", "The remaining notes are on the crystal's structure and ground state.", "The gap in r²SCAN+rVV10 is typically 20 to 30% too narrow, by our tests."], "caution": "Some of these results are doubtful; see the notes after them.", "structure": {"cell": {"a": 3.746, "c": 32.928}, "sites": [["Al", "2a", 0, 0, 0], ["Al", "2a", 0, 0, 0.0783], ["Al", "2b", "1/3", "2/3", 0.2503], ["Al", "2b", "1/3", "2/3", 0.3286], ["Se", "2a", 0, 0, 0.2155], ["Se", "2a", 0, 0, 0.3634], ["Se", "2b", "1/3", "2/3", 0.1131], ["Se", "2b", "1/3", "2/3", 0.9652]], "relaxed_in": "r²SCAN+rVV10", "starting_structure": "a guess, made by putting other elements into another crystal's structure, and relaxing or resizing it with learned potentials"}, "values": {"conductivity_W_per_m_K": 24, "conductivity_by_axis_W_per_m_K": {"a": 35, "b": 35, "c": 1.5}, "isotopically_pure_conductivity_W_per_m_K": 28, "conductivity_in_100_nm_grains_W_per_m_K": 11, "conductivity_by_axis_within_one_100_nm_grain_W_per_m_K": {"a": 16, "b": 16, "c": 0.7}, "frequency_below_which_heat_is_carried_in_100_nm_grains_cm-1": {"50%": 86, "90%": 121}, "percent_of_heat_by_the_lowest_three_branches_in_100_nm_grains": 13, "lattice_thermal_diffusivity_mm2_per_s": 16, "isochoric_heat_capacity_MJ_per_m3_K": 1.48, "heat_carriers": {"median_free_path_nm": 100, "median_speed_km_per_s": 2.5, "median_lifetime_ps": 38, "percent_of_heat_capacity_that_carries_half_the_heat": 4.0}, "heat_carriers_along_the_best_direction": {"median_speed_km_per_s": 2.1, "median_lifetime_ps": 37, "percent_of_heat_capacity_that_carries_half_the_heat": 2.6}, "heat_carriers_along_the_worst_direction": {"median_speed_km_per_s": 1.4, "median_lifetime_ps": 66, "percent_of_heat_capacity_that_carries_half_the_heat": 0.11}, "frequency_below_which_heat_is_carried_cm-1": {"50%": 67, "90%": 111}, "percent_of_heat_by_frequency_cm-1": {"0 to 40": 13, "40 to 60": 26, "60 to 80": 23, "80 to 100": 15, "100 to 120": 17, "120 to 140": 3, "over 140": 3}, "percent_of_heat_by_branch": {"1": 6, "2": 5, "3": 5, "4": 3, "5": 7, "6": 6, "7 to 48": 68}, "modes_that_carry_the_most_heat": [{"branch": 9, "at": "q = (1/13, 0, 1/3)", "equivalent_wavevectors": 12, "frequency_cm-1": 42, "speed_km_per_s": 4.9, "lifetime_ps": 130, "percent_of_heat": 6.5}, {"branch": 9, "at": "q = (1/13, 0, 0)", "equivalent_wavevectors": 6, "frequency_cm-1": 41, "speed_km_per_s": 4.9, "lifetime_ps": 110, "percent_of_heat": 3.3}, {"branch": 3, "at": "q = (1/13, 0, 1/3)", "equivalent_wavevectors": 12, "frequency_cm-1": 25, "speed_km_per_s": 2.9, "lifetime_ps": 160, "percent_of_heat": 2.8}, {"branch": 2, "at": "q = (1/13, 0, 0)", "equivalent_wavevectors": 6, "frequency_cm-1": 25, "speed_km_per_s": 3.0, "lifetime_ps": 190, "percent_of_heat": 2.0}, {"branch": 10, "at": "q = (1/13, 0, 1/3)", "equivalent_wavevectors": 12, "frequency_cm-1": 43, "speed_km_per_s": 4.7, "lifetime_ps": 60, "percent_of_heat": 1.7}, {"branch": 11, "at": "q = (1/13, 0, 1/3)", "equivalent_wavevectors": 12, "frequency_cm-1": 45, "speed_km_per_s": 4.3, "lifetime_ps": 46, "percent_of_heat": 1.2}, {"branch": 12, "at": "q = (1/13, 0, 1/3)", "equivalent_wavevectors": 12, "frequency_cm-1": 46, "speed_km_per_s": 4.2, "lifetime_ps": 46, "percent_of_heat": 1.2}, {"branch": 9, "at": "q = (1/13, 1/13, 1/3)", "equivalent_wavevectors": 12, "frequency_cm-1": 66, "speed_km_per_s": 3.6, "lifetime_ps": 52, "percent_of_heat": 1.0}], "heat_capacity_weighted_anharmonic_linewidth_percent_of_frequency": 0.61, "cubic_forces_at_classical_thermal_displacements_percent_of_harmonic": 17, "four_phonon_percent_of_heat_carrying_phonons_scattering": 13, "tunnelling_percent_of_conductivity": 0}, "ground_state": {"method": "r²SCAN+rVV10", "program": "dft", "energy_above_hull_meV_per_atom": 11, "magnetic_order": "none"}, "notes_on_the_results": {"notes": ["The conductivity would be 18% higher without four-phonon scattering, and 12% lower in the relaxation-time approximation.", "Our own correction for the longest sound waves, which phono3py's mesh samples poorly, gives 8% of the conductivity.", "By the fitted force constants, the lowest optical mode at Γ is 14 cm⁻¹, moving the atoms mostly perpendicular to c, with 74% of its kinetic energy on Se (34% on Se4 and 32% on Se3) and 26% on Al (12% on Al1 and 11% on Al2); and the lowest mode of the waves that double the cell, at A, is 8 cm⁻¹, moving the atoms mostly perpendicular to c, with 75% of its kinetic energy on Se (19% on Se3 and 19% on Se1) and 25% on Al. Under 40 cm⁻¹ the fit can be off by tens of cm⁻¹, and can hide a weak instability. A mode can be low because its atoms are heavy, so these shares needn't show which atom is held most loosely.", "In its harmonic spectrum, by frozen waves, a mode at Γ or on the zone's boundary is too soft, beside the calculation's noise, to be sure of its frequency or that it's real.", "The remaining notes are on the crystal's structure and ground state.", "The crystal's relaxation moved far from the starting structure."]}, "run_times": {"this_property": ["Drawing of randomly displaced supercells: 2 s on 4 vCPUs (Intel Xeon).", "r²SCAN+rVV10 single point, 88 runs: from 13 s (48 atoms, 10 k-points) to 74 s (80 atoms, 12 k-points) on 16 vCPUs (Intel Xeon), summing to 42 min.", "r²SCAN DFPT permittivity and Born charges with their ground state (16 atoms, 49 k-points, further k-points of its own for the field's response): 58 s on 16 vCPUs (Intel Xeon).", "phono3py and FourPhonon, phonon Boltzmann transport with three-phonon scattering and randomly sampled four-phonon processes, after a fit of force constants to given forces (16 atoms, 507 three-phonon q-points): 4.4 min on 16 vCPUs (AMD EPYC).", "Together these used 13 vCPU-hours."]}}